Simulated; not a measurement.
{"material": "amorphous Ge₀.₉Zn₀.₁O₁.₉ on GaN", "family": "amorphous insulators on GaN and silicon carbide", "design": {"channel": "GaN", "host": "Ge", "guest": "Zn", "share": 0.1, "nitrogen": 0}, "what": "one periodic stack of amorphous Ge₀.₉Zn₀.₁O₁.₉ and GaN(0001), with two interfaces", "formula": "Ga120Zn4Ge37H18N120O87", "method": "Quenched from the melt with the learned potential PET-MAD, and partly relaxed in r²SCAN with the channel's inner planes held. The barriers use this stack's line-up, HSE06 edges for the channel, and dielectric-dependent PBE0 edges for the vibrating glass. The channel is two mirrored halves, whose backs are capped with hydrogen and face each other across a gap.", "check_against_measurements": {"summary": "Barriers for holes were compared with 18 photoemission values from three groups, mostly of simple oxides on GaN. A change of insulator within one group's values was 0.63 eV off, against 1.03 eV for predicting no change, but among the metal oxides alone it was hardly better than predicting no change. Barriers for electrons failed the same check (1.6 eV off, no better than no change), and oxynitrides, the interface's own dipole and the other properties are unchecked.", "properties": {"barrier for holes": {"bar": "missed, with an error in a change of 0.63 eV, where 0.5 was allowed and predicting no change gives 1.03", "least_change_taken_as_resolved": "0.65 eV"}}, "failed": {"barrier for electrons": "an error in a change of 1.63 eV, against a bar of 0.50 and 1.60 for predicting no change"}}, "known_limit": "Against 12 measured cases on GaN and SiC, ten of this method's conduction edges were within about 0.8 eV, as often high as low. MgO's was about 3 eV too low, and that of an oxide of Al and Ti 1.5 eV too high. So a change in the barrier for electrons between insulators was no better than predicting none.", "caveats": ["By our own rule, a cell is partly crystallised if its cations' strongest Bragg peak is over half a perfect crystal's. Glassy ones have 0.15 to 0.4 of it, and some lie between.", "The hybrid's gaps of these glasses can miss those of real films by about 2 eV either way. Silica's is 9.9 eV against a measured 8.9 (Afanas'ev and Stesmans, 2000), and MgO's barriers on GaN are 2.3 eV for holes and 0.1 for electrons, against a measured 1.2 and 2.8 (Supardan and colleagues, 2019)."], "quench_ps": 14.1, "partly_crystallised": false, "strongest_bragg_peak_of_the_cations": 0.258, "barriers_ev": {"electrons": 1.265, "holes": 1.741}, "r2scan_gap_at_one_k_point_ev": 2.23, "largest_force_left_ev_angstrom": 0.105, "structure_from_learned_potential": {"lattice_angstrom": [[9.567, 5.524, 0.0], [-9.567, 5.524, 0.0], [0.0, 0.0, 48.118]], "sites_fractional": [["Ga", 0.0005, 0.4978, 0.5817], ["Ga", 0.1671, 0.8321, 0.5822], ["Ga", 0.0001, 0.9987, 0.586], ["Ga", 0.1695, 0.3348, 0.5867], ["Ga", 0.3372, 0.6676, 0.5816], ["Ga", 0.3374, 0.1707, 0.5842], ["Ga", 0.5034, 0.5038, 0.5837], ["Ga", 0.6698, 0.8345, 0.5816], ["Ga", 0.497, 0.9965, 0.5804], ["Ga", 0.6668, 0.3361, 0.5833], ["Ga", 0.8385, 0.6659, 0.5836], ["Ga", 0.8332, 0.1671, 0.5769], ["N", 0.1698, 0.6665, 0.5691], ["N", 0.3304, 0.0009, 0.5691], ["N", 0.1659, 0.1669, 0.5721], ["N", 0.3326, 0.4986, 0.5704], ["N", 0.5031, 0.8327, 0.5681], ["N", 0.5016, 0.3378, 0.5695], ["N", 0.6729, 0.6681, 0.5698], ["N", 0.8367, 0.0017, 0.5698], ["N", 0.6659, 0.1662, 0.5695], ["N", 0.8342, 0.4982, 0.569], ["N", 0.0029, 0.836, 0.5701], ["N", 0.0027, 0.3315, 0.5699], ["Ga", 0.1675, 0.6672, 0.5288], ["Ga", 0.3318, 0.0004, 0.5289], ["Ga", 0.1665, 0.1668, 0.5308], ["Ga", 0.3331, 0.4991, 0.5297], ["Ga", 0.5003, 0.8329, 0.5283], ["Ga", 0.4998, 0.334, 0.5294], ["Ga", 0.6674, 0.6658, 0.5294], ["Ga", 0.8343, 0.9988, 0.5287], ["Ga", 0.6656, 0.1672, 0.5284], ["Ga", 0.8329, 0.4999, 0.5291], ["Ga", 0.0002, 0.8339, 0.5296], ["Ga", 0.0026, 0.3347, 0.5288], ["N", 0.0, 0.5, 0.5158], ["N", 0.1667, 0.8333, 0.5158], ["N", 0.0, 0.0, 0.5158], ["N", 0.1667, 0.3333, 0.5158], ["N", 0.3333, 0.6667, 0.5158], ["N", 0.3333, 0.1667, 0.5158], ["N", 0.5, 0.5, 0.5158], ["N", 0.6667, 0.8333, 0.5158], ["N", 0.5, 0.0, 0.5158], ["N", 0.6667, 0.3333, 0.5158], ["N", 0.8333, 0.6667, 0.5158], ["N", 0.8333, 0.1667, 0.5158], ["Ga", 0.0, 0.5, 0.4751], ["Ga", 0.1667, 0.8333, 0.4751], ["Ga", 0.0, 0.0, 0.4751], ["Ga", 0.1667, 0.3333, 0.4751], ["Ga", 0.3333, 0.6667, 0.4751], ["Ga", 0.3333, 0.1667, 0.4751], ["Ga", 0.5, 0.5, 0.4751], ["Ga", 0.6667, 0.8333, 0.4751], ["Ga", 0.5, 0.0, 0.4751], ["Ga", 0.6667, 0.3333, 0.4751], ["Ga", 0.8333, 0.6667, 0.4751], ["Ga", 0.8333, 0.1667, 0.4751], ["N", 0.1667, 0.6667, 0.4618], ["N", 0.3333, 1.0, 0.4618], ["N", 0.1667, 0.1667, 0.4618], ["N", 0.3333, 0.5, 0.4618], ["N", 0.5, 0.8333, 0.4618], ["N", 0.5, 0.3333, 0.4618], ["N", 0.6667, 0.6667, 0.4618], ["N", 0.8333, 1.0, 0.4618], ["N", 0.6667, 0.1667, 0.4618], ["N", 0.8333, 0.5, 0.4618], ["N", 0.0, 0.8333, 0.4618], ["N", 1.0, 0.3333, 0.4618], ["Ga", 0.1667, 0.6667, 0.4212], ["Ga", 0.3333, 1.0, 0.4212], ["Ga", 0.1667, 0.1667, 0.4212], ["Ga", 0.3333, 0.5, 0.4212], ["Ga", 0.5, 0.8333, 0.4212], ["Ga", 0.5, 0.3333, 0.4212], ["Ga", 0.6667, 0.6667, 0.4212], ["Ga", 0.8333, 1.0, 0.4212], ["Ga", 0.6667, 0.1667, 0.4212], ["Ga", 0.8333, 0.5, 0.4212], ["Ga", 0.0, 0.8333, 0.4212], ["Ga", 1.0, 0.3333, 0.4212], ["N", 0.0, 0.5, 0.4079], ["N", 0.1667, 0.8333, 0.4079], ["N", 0.0, 0.0, 0.4079], ["N", 0.1667, 0.3333, 0.4079], ["N", 0.3333, 0.6667, 0.4079], ["N", 0.3333, 0.1667, 0.4079], ["N", 0.5, 0.5, 0.4079], ["N", 0.6667, 0.8333, 0.4079], ["N", 0.5, 0.0, 0.4079], ["N", 0.6667, 0.3333, 0.4079], ["N", 0.8333, 0.6667, 0.4079], ["N", 0.8333, 0.1667, 0.4079], ["Ga", 0.0, 0.5, 0.3672], ["Ga", 0.1667, 0.8333, 0.3672], ["Ga", 0.0, 0.0, 0.3672], ["Ga", 0.1667, 0.3333, 0.3672], ["Ga", 0.3333, 0.6667, 0.3672], ["Ga", 0.3333, 0.1667, 0.3672], ["Ga", 0.5, 0.5, 0.3672], ["Ga", 0.6667, 0.8333, 0.3672], ["Ga", 0.5, 0.0, 0.3672], ["Ga", 0.6667, 0.3333, 0.3672], ["Ga", 0.8333, 0.6667, 0.3672], ["Ga", 0.8333, 0.1667, 0.3672], ["N", 0.1667, 0.6667, 0.3539], ["N", 0.3333, 1.0, 0.3539], ["N", 0.1667, 0.1667, 0.3539], ["N", 0.3333, 0.5, 0.3539], ["N", 0.5, 0.8333, 0.3539], ["N", 0.5, 0.3333, 0.3539], ["N", 0.6667, 0.6667, 0.3539], ["N", 0.8333, 1.0, 0.3539], ["N", 0.6667, 0.1667, 0.3539], ["N", 0.8333, 0.5, 0.3539], ["N", 0.0, 0.8333, 0.3539], ["N", 1.0, 0.3333, 0.3539], ["H", 0.3333, 1.0, 0.3327], ["H", 0.1667, 0.1667, 0.3327], ["H", 0.3333, 0.5, 0.3327], ["H", 0.5, 0.8333, 0.3327], ["H", 0.6667, 0.6667, 0.3327], ["H", 0.6667, 0.1667, 0.3327], ["H", 0.8333, 0.5, 0.3327], ["H", 0.0, 0.8333, 0.3327], ["H", 1.0, 0.3333, 0.3327], ["Ga", 0.9983, 0.4995, 0.9996], ["Ga", 0.1658, 0.832, 0.9978], ["Ga", 0.005, 0.0019, 0.0003], ["Ga", 0.1696, 0.3356, 0.0008], ["Ga", 0.3341, 0.6671, 0.9982], ["Ga", 0.3325, 0.1721, 0.0015], ["Ga", 0.5058, 0.51, 0.0006], ["Ga", 0.6701, 0.8395, 0.9998], ["Ga", 0.4966, 0.0043, 0.9993], ["Ga", 0.6682, 0.3378, 0.0019], ["Ga", 0.8376, 0.6723, 0.9995], ["Ga", 0.8333, 0.1689, 0.0015], ["N", 0.1663, 0.6646, 0.0124], ["N", 0.3307, 0.0033, 0.0128], ["N", 0.1684, 0.1698, 0.0144], ["N", 0.3356, 0.503, 0.0137], ["N", 0.5, 0.8383, 0.012], ["N", 0.5021, 0.3389, 0.0134], ["N", 0.6736, 0.6757, 0.0137], ["N", 0.8384, 0.005, 0.0132], ["N", 0.6659, 0.1687, 0.0138], ["N", 0.8335, 0.5027, 0.0135], ["N", 0.0048, 0.836, 0.0137], ["N", 0.0009, 0.3338, 0.0133], ["Ga", 0.167, 0.6665, 0.0531], ["Ga", 0.3324, 0.9997, 0.0535], ["Ga", 0.1667, 0.1669, 0.0544], ["Ga", 0.3337, 0.5008, 0.0538], ["Ga", 0.4996, 0.8337, 0.0531], ["Ga", 0.5002, 0.3343, 0.0541], ["Ga", 0.6684, 0.6682, 0.0539], ["Ga", 0.8343, 0.0004, 0.0539], ["Ga", 0.6661, 0.1664, 0.0542], ["Ga", 0.834, 0.501, 0.054], ["Ga", 0.0013, 0.8335, 0.0537], ["Ga", 0.0005, 0.3338, 0.0539], ["N", 0.0, 0.5, 0.0673], ["N", 0.1667, 0.8333, 0.0673], ["N", 0.0, 0.0, 0.0673], ["N", 0.1667, 0.3333, 0.0673], ["N", 0.3333, 0.6667, 0.0673], ["N", 0.3333, 0.1667, 0.0673], ["N", 0.5, 0.5, 0.0673], ["N", 0.6667, 0.8333, 0.0673], ["N", 0.5, 0.0, 0.0673], ["N", 0.6667, 0.3333, 0.0673], ["N", 0.8333, 0.6667, 0.0673], ["N", 0.8333, 0.1667, 0.0673], ["Ga", 0.0, 0.5, 0.1079], ["Ga", 0.1667, 0.8333, 0.1079], ["Ga", 0.0, 0.0, 0.1079], ["Ga", 0.1667, 0.3333, 0.1079], ["Ga", 0.3333, 0.6667, 0.1079], ["Ga", 0.3333, 0.1667, 0.1079], ["Ga", 0.5, 0.5, 0.1079], ["Ga", 0.6667, 0.8333, 0.1079], ["Ga", 0.5, 0.0, 0.1079], ["Ga", 0.6667, 0.3333, 0.1079], ["Ga", 0.8333, 0.6667, 0.1079], ["Ga", 0.8333, 0.1667, 0.1079], ["N", 0.1667, 0.6667, 0.1213], ["N", 0.3333, 1.0, 0.1213], ["N", 0.1667, 0.1667, 0.1213], ["N", 0.3333, 0.5, 0.1213], ["N", 0.5, 0.8333, 0.1213], ["N", 0.5, 0.3333, 0.1213], ["N", 0.6667, 0.6667, 0.1213], ["N", 0.8333, 1.0, 0.1213], ["N", 0.6667, 0.1667, 0.1213], ["N", 0.8333, 0.5, 0.1213], ["N", 0.0, 0.8333, 0.1213], ["N", 1.0, 0.3333, 0.1213], ["Ga", 0.1667, 0.6667, 0.1619], ["Ga", 0.3333, 1.0, 0.1619], ["Ga", 0.1667, 0.1667, 0.1619], ["Ga", 0.3333, 0.5, 0.1619], ["Ga", 0.5, 0.8333, 0.1619], ["Ga", 0.5, 0.3333, 0.1619], ["Ga", 0.6667, 0.6667, 0.1619], ["Ga", 0.8333, 1.0, 0.1619], ["Ga", 0.6667, 0.1667, 0.1619], ["Ga", 0.8333, 0.5, 0.1619], ["Ga", 0.0, 0.8333, 0.1619], ["Ga", 1.0, 0.3333, 0.1619], ["N", 0.0, 0.5, 0.1752], ["N", 0.1667, 0.8333, 0.1752], ["N", 0.0, 0.0, 0.1752], ["N", 0.1667, 0.3333, 0.1752], ["N", 0.3333, 0.6667, 0.1752], ["N", 0.3333, 0.1667, 0.1752], ["N", 0.5, 0.5, 0.1752], ["N", 0.6667, 0.8333, 0.1752], ["N", 0.5, 0.0, 0.1752], ["N", 0.6667, 0.3333, 0.1752], ["N", 0.8333, 0.6667, 0.1752], ["N", 0.8333, 0.1667, 0.1752], ["Ga", 0.0, 0.5, 0.2159], ["Ga", 0.1667, 0.8333, 0.2159], ["Ga", 0.0, 0.0, 0.2159], ["Ga", 0.1667, 0.3333, 0.2159], ["Ga", 0.3333, 0.6667, 0.2159], ["Ga", 0.3333, 0.1667, 0.2159], ["Ga", 0.5, 0.5, 0.2159], ["Ga", 0.6667, 0.8333, 0.2159], ["Ga", 0.5, 0.0, 0.2159], ["Ga", 0.6667, 0.3333, 0.2159], ["Ga", 0.8333, 0.6667, 0.2159], ["Ga", 0.8333, 0.1667, 0.2159], ["N", 0.1667, 0.6667, 0.2292], ["N", 0.3333, 1.0, 0.2292], ["N", 0.1667, 0.1667, 0.2292], ["N", 0.3333, 0.5, 0.2292], ["N", 0.5, 0.8333, 0.2292], ["N", 0.5, 0.3333, 0.2292], ["N", 0.6667, 0.6667, 0.2292], ["N", 0.8333, 1.0, 0.2292], ["N", 0.6667, 0.1667, 0.2292], ["N", 0.8333, 0.5, 0.2292], ["N", 0.0, 0.8333, 0.2292], ["N", 1.0, 0.3333, 0.2292], ["H", 0.3333, 1.0, 0.2504], ["H", 0.1667, 0.1667, 0.2504], ["H", 0.3333, 0.5, 0.2504], ["H", 0.5, 0.8333, 0.2504], ["H", 0.6667, 0.6667, 0.2504], ["H", 0.6667, 0.1667, 0.2504], ["H", 0.8333, 0.5, 0.2504], ["H", 0.0, 0.8333, 0.2504], ["H", 1.0, 0.3333, 0.2504], ["Ge", 0.9049, 0.6956, 0.9282], ["Ge", 0.3388, 0.5571, 0.7886], ["O", 0.979, 0.9771, 0.6235], ["O", 0.8344, 0.5342, 0.8479], ["O", 0.8865, 0.6861, 0.9636], ["O", 0.2061, 0.568, 0.6659], ["O", 0.4747, 0.986, 0.8769], ["O", 0.8497, 0.1268, 0.7189], ["O", 0.8892, 0.1762, 0.7965], ["O", 0.4184, 0.5955, 0.8211], ["Ge", 0.2129, 0.7961, 0.9273], ["Ge", 0.7434, 0.0068, 0.94], ["O", 0.6748, 0.6804, 0.8506], ["Ge", 0.4463, 0.5976, 0.942], ["O", 0.5819, 0.9801, 0.698], ["O", 0.4516, 0.5531, 0.7636], ["Ge", 0.268, 0.2871, 0.9396], ["O", 0.3514, 0.6549, 0.9606], ["O", 0.0955, 0.8375, 0.7794], ["O", 0.172, 0.3207, 0.9631], ["O", 0.5455, 0.2084, 0.7169], ["Ge", 0.3805, 0.0667, 0.8882], ["O", 0.4975, 0.2111, 0.9115], ["O", 0.5219, 0.2083, 0.7852], ["O", 0.8565, 0.6909, 0.7122], ["O", 0.9727, 0.0102, 0.6835], ["O", 0.8991, 0.0716, 0.9221], ["Ge", 0.0018, 0.7044, 0.6958], ["O", 0.5723, 0.5641, 0.7082], ["O", 0.3675, 0.4409, 0.9209], ["O", 0.5852, 0.9376, 0.7535], ["Ge", 0.5966, 0.145, 0.6896], ["O", 0.3387, 0.8355, 0.6707], ["O", 0.5107, 0.7163, 0.6701], ["O", 0.8315, 0.4426, 0.7928], ["O", 0.6728, 0.839, 0.6198], ["O", 0.3393, 0.9228, 0.7467], ["Ge", 0.8153, 0.0165, 0.8159], ["O", 0.72, 0.8346, 0.7227], ["O", 0.3662, 0.2171, 0.961], ["O", 0.6502, 0.4613, 0.7553], ["Ge", 0.9946, 0.6292, 0.635], ["O", 0.322, 0.7484, 0.91], ["O", 0.5741, 0.432, 0.8732], ["O", 0.3588, 0.195, 0.6213], ["O", 0.169, 0.7906, 0.622], ["Ge", 0.6682, 0.5168, 0.8438], ["O", 0.4922, 0.109, 0.6606], ["O", 0.5039, 0.5366, 0.6212], ["Ge", 0.4098, 0.1243, 0.8239], ["O", 0.3798, 0.3248, 0.7259], ["O", 0.5093, 0.7882, 0.8633], ["O", 0.6617, 0.3277, 0.6205], ["Ge", 0.8715, 0.9438, 0.6519], ["O", 0.9679, 0.4609, 0.9622], ["O", 0.1757, 0.1559, 0.9155], ["O", 0.1013, 0.8595, 0.6771], ["O", 0.1539, 0.3411, 0.6241], ["Ge", 0.1098, 0.0649, 0.8237], ["Ge", 0.3532, 0.6942, 0.6839], ["Ge", 0.5677, 0.7403, 0.8345], ["O", 0.1731, 0.4092, 0.7903], ["O", 0.2175, 0.8216, 0.9626], ["Ge", 0.4919, 0.8425, 0.8965], ["O", 0.0507, 0.2965, 0.6813], ["O", 0.3333, 0.1233, 0.859], ["O", 0.7499, 0.5762, 0.9122], ["Ge", 0.3926, 0.3255, 0.6892], ["O", 0.988, 0.3944, 0.8352], ["O", 0.3689, 0.6969, 0.7198], ["Ge", 0.0422, 0.3003, 0.8143], ["O", 0.467, 0.982, 0.6173], ["O", 0.2585, 0.9627, 0.913], ["O", 0.008, 0.4965, 0.6193], ["O", 0.6923, 0.8674, 0.9621], ["O", 0.6644, 0.324, 0.961], ["O", 0.5942, 0.4637, 0.8113], ["O", 0.3485, 0.9433, 0.8146], ["Ge", 0.8749, 0.1829, 0.6833], ["Ge", 0.1546, 0.8593, 0.7458], ["O", 0.3327, 0.4301, 0.6744], ["O", 0.772, 0.2617, 0.6804], ["Ge", 0.1801, 0.4, 0.6579], ["Ge", 0.125, 0.0124, 0.6932], ["Ge", 0.6916, 0.974, 0.7236], ["O", 0.0539, 0.0099, 0.9641], ["O", 0.0994, 0.7089, 0.7252], ["Ge", 0.8265, 0.3301, 0.9459], ["O", 0.8767, 0.6696, 0.6206], ["O", 0.9453, 0.8567, 0.913], ["Ge", 0.6537, 0.3855, 0.7871], ["O", 0.5843, 0.2116, 0.8357], ["O", 0.8072, 0.0604, 0.6555], ["Zn", 0.6144, 0.6104, 0.8933], ["O", 0.7811, 0.0523, 0.8491], ["O", 0.2754, 0.1451, 0.8068], ["O", 0.942, 0.97, 0.8084], ["O", 0.7988, 0.1658, 0.9615], ["Ge", 0.5334, 0.6922, 0.6352], ["O", 0.1032, 0.213, 0.8361], ["O", 0.3756, 0.7031, 0.6208], ["O", 0.324, 0.7014, 0.7769], ["Ge", 0.7248, 0.7186, 0.6992], ["Ge", 0.0193, 0.0173, 0.9294], ["Zn", 0.6415, 0.0947, 0.8523], ["Ge", 0.511, 0.2505, 0.6407], ["Ge", 0.1649, 0.8369, 0.8128], ["O", 0.6216, 0.987, 0.9154], ["Ge", 0.4982, 0.1825, 0.9473], ["O", 0.5413, 0.7099, 0.9135], ["O", 0.6536, 0.8612, 0.8078], ["O", 0.7976, 0.3149, 0.9113], ["Ge", 0.3424, 0.8414, 0.635], ["Zn", 0.6911, 0.39, 0.8967], ["O", 0.2702, 0.1532, 0.6799], ["Ge", 0.9362, 0.5095, 0.8229], ["O", 0.5384, 0.3676, 0.6684], ["O", 0.0999, 0.6604, 0.8193], ["O", 0.0973, 0.9074, 0.8368], ["O", 0.1368, 0.9907, 0.7295], ["Ge", 0.4093, 0.8071, 0.7487], ["O", 0.761, 0.7662, 0.6638], ["O", 0.4935, 0.0381, 0.9613], ["O", 0.965, 0.5828, 0.6699], ["Ge", 0.5156, 0.4781, 0.7405], ["O", 0.5379, 0.5444, 0.9636], ["O", 0.0435, 0.6723, 0.9169], ["Zn", 0.4753, 0.1267, 0.7502]]}, "structure_after_r2scan": {"lattice_angstrom": [[9.567, 5.524, 0.0], [-9.567, 5.524, 0.0], [0.0, 0.0, 48.118]], "sites_fractional": [["Ga", 0.9995, 0.4969, 0.5817], ["Ga", 0.166, 0.8307, 0.5824], ["Ga", 0.9983, 0.9972, 0.5859], ["Ga", 0.1672, 0.3328, 0.5862], ["Ga", 0.3369, 0.6664, 0.5825], ["Ga", 0.335, 0.1689, 0.5839], ["Ga", 0.5023, 0.5028, 0.584], ["Ga", 0.6685, 0.8338, 0.5818], ["Ga", 0.4959, 0.9956, 0.581], ["Ga", 0.6645, 0.3342, 0.5841], ["Ga", 0.837, 0.665, 0.5836], ["Ga", 0.8327, 0.1668, 0.5773], ["N", 0.1696, 0.6656, 0.5693], ["N", 0.3295, 0.9995, 0.5692], ["N", 0.1638, 0.1653, 0.5718], ["N", 0.3318, 0.4977, 0.5706], ["N", 0.5022, 0.8319, 0.5684], ["N", 0.5003, 0.3369, 0.5697], ["N", 0.6716, 0.6678, 0.57], ["N", 0.835, 0.0007, 0.5698], ["N", 0.6646, 0.1653, 0.5699], ["N", 0.8319, 0.4965, 0.5693], ["N", 0.002, 0.8346, 0.5702], ["N", 0.0017, 0.3312, 0.5696], ["Ga", 0.1677, 0.6671, 0.529], ["Ga", 0.3318, 0.0002, 0.529], ["Ga", 0.1662, 0.1665, 0.5306], ["Ga", 0.333, 0.4992, 0.5298], ["Ga", 0.5001, 0.8328, 0.5285], ["Ga", 0.4999, 0.3342, 0.5296], ["Ga", 0.6673, 0.6658, 0.5295], ["Ga", 0.8341, 0.9988, 0.5287], ["Ga", 0.6653, 0.1671, 0.5287], ["Ga", 0.8325, 0.4997, 0.5292], ["Ga", 0.0003, 0.8337, 0.5296], ["Ga", 0.0023, 0.3345, 0.5287], ["N", 0.0, 0.5, 0.5158], ["N", 0.1667, 0.8333, 0.5158], ["N", 0.0, 0.0, 0.5158], ["N", 0.1667, 0.3333, 0.5158], ["N", 0.3333, 0.6667, 0.5158], ["N", 0.3333, 0.1667, 0.5158], ["N", 0.5, 0.5, 0.5158], ["N", 0.6667, 0.8333, 0.5158], ["N", 0.5, 0.0, 0.5158], ["N", 0.6667, 0.3333, 0.5158], ["N", 0.8333, 0.6667, 0.5158], ["N", 0.8333, 0.1667, 0.5158], ["Ga", 0.0, 0.5, 0.4751], ["Ga", 0.1667, 0.8333, 0.4751], ["Ga", 0.0, 0.0, 0.4751], ["Ga", 0.1667, 0.3333, 0.4751], ["Ga", 0.3333, 0.6667, 0.4751], ["Ga", 0.3333, 0.1667, 0.4751], ["Ga", 0.5, 0.5, 0.4751], ["Ga", 0.6667, 0.8333, 0.4751], ["Ga", 0.5, 0.0, 0.4751], ["Ga", 0.6667, 0.3333, 0.4751], ["Ga", 0.8333, 0.6667, 0.4751], ["Ga", 0.8333, 0.1667, 0.4751], ["N", 0.1667, 0.6667, 0.4618], ["N", 0.3333, 1.0, 0.4618], ["N", 0.1667, 0.1667, 0.4618], ["N", 0.3333, 0.5, 0.4618], ["N", 0.5, 0.8333, 0.4618], ["N", 0.5, 0.3333, 0.4618], ["N", 0.6667, 0.6667, 0.4618], ["N", 0.8333, 1.0, 0.4618], ["N", 0.6667, 0.1667, 0.4618], ["N", 0.8333, 0.5, 0.4618], ["N", 0.0, 0.8333, 0.4618], ["N", 1.0, 0.3333, 0.4618], ["Ga", 0.1667, 0.6667, 0.4212], ["Ga", 0.3333, 1.0, 0.4212], ["Ga", 0.1667, 0.1667, 0.4212], ["Ga", 0.3333, 0.5, 0.4212], ["Ga", 0.5, 0.8333, 0.4212], ["Ga", 0.5, 0.3333, 0.4212], ["Ga", 0.6667, 0.6667, 0.4212], ["Ga", 0.8333, 1.0, 0.4212], ["Ga", 0.6667, 0.1667, 0.4212], ["Ga", 0.8333, 0.5, 0.4212], ["Ga", 0.0, 0.8333, 0.4212], ["Ga", 1.0, 0.3333, 0.4212], ["N", 0.0, 0.5, 0.4079], ["N", 0.1667, 0.8333, 0.4079], ["N", 0.0, 0.0, 0.4079], ["N", 0.1667, 0.3333, 0.4079], ["N", 0.3333, 0.6667, 0.4079], ["N", 0.3333, 0.1667, 0.4079], ["N", 0.5, 0.5, 0.4079], ["N", 0.6667, 0.8333, 0.4079], ["N", 0.5, 0.0, 0.4079], ["N", 0.6667, 0.3333, 0.4079], ["N", 0.8333, 0.6667, 0.4079], ["N", 0.8333, 0.1667, 0.4079], ["Ga", 0.0, 0.5, 0.3672], ["Ga", 0.1667, 0.8333, 0.3672], ["Ga", 0.0, 0.0, 0.3672], ["Ga", 0.1667, 0.3333, 0.3672], ["Ga", 0.3333, 0.6667, 0.3672], ["Ga", 0.3333, 0.1667, 0.3672], ["Ga", 0.5, 0.5, 0.3672], ["Ga", 0.6667, 0.8333, 0.3672], ["Ga", 0.5, 0.0, 0.3672], ["Ga", 0.6667, 0.3333, 0.3672], ["Ga", 0.8333, 0.6667, 0.3672], ["Ga", 0.8333, 0.1667, 0.3672], ["N", 0.1667, 0.6667, 0.3539], ["N", 0.3333, 1.0, 0.3539], ["N", 0.1667, 0.1667, 0.3539], ["N", 0.3333, 0.5, 0.3539], ["N", 0.5, 0.8333, 0.3539], ["N", 0.5, 0.3333, 0.3539], ["N", 0.6667, 0.6667, 0.3539], ["N", 0.8333, 1.0, 0.3539], ["N", 0.6667, 0.1667, 0.3539], ["N", 0.8333, 0.5, 0.3539], ["N", 0.0, 0.8333, 0.3539], ["N", 1.0, 0.3333, 0.3539], ["H", 0.3333, 1.0, 0.3327], ["H", 0.1667, 0.1667, 0.3327], ["H", 0.3333, 0.5, 0.3327], ["H", 0.5, 0.8333, 0.3327], ["H", 0.6667, 0.6667, 0.3327], ["H", 0.6667, 0.1667, 0.3327], ["H", 0.8333, 0.5, 0.3327], ["H", 0.0, 0.8333, 0.3327], ["H", 1.0, 0.3333, 0.3327], ["Ga", 0.9964, 0.4972, 0.9995], ["Ga", 0.1648, 0.8297, 0.9981], ["Ga", 0.0032, 0.9994, 0.0002], ["Ga", 0.1677, 0.3333, 0.0008], ["Ga", 0.3322, 0.6646, 0.9985], ["Ga", 0.3306, 0.1698, 0.0015], ["Ga", 0.5038, 0.5078, 0.0007], ["Ga", 0.6685, 0.837, 0.9999], ["Ga", 0.4952, 0.0019, 0.9995], ["Ga", 0.6663, 0.3358, 0.0017], ["Ga", 0.8359, 0.6702, 0.9994], ["Ga", 0.8314, 0.1664, 0.0013], ["N", 0.1646, 0.6622, 0.0125], ["N", 0.3294, 0.0014, 0.0129], ["N", 0.1667, 0.1674, 0.0143], ["N", 0.3338, 0.5005, 0.0138], ["N", 0.4986, 0.836, 0.0121], ["N", 0.5005, 0.3367, 0.0133], ["N", 0.672, 0.6735, 0.0137], ["N", 0.8369, 0.0031, 0.0131], ["N", 0.6648, 0.1672, 0.0137], ["N", 0.8319, 0.5008, 0.0134], ["N", 0.0033, 0.8336, 0.0135], ["N", 0.9991, 0.3317, 0.0132], ["Ga", 0.1666, 0.666, 0.0532], ["Ga", 0.3321, 0.9995, 0.0536], ["Ga", 0.1665, 0.1667, 0.0544], ["Ga", 0.3334, 0.5004, 0.0539], ["Ga", 0.4994, 0.8334, 0.0532], ["Ga", 0.5001, 0.3341, 0.0541], ["Ga", 0.6682, 0.668, 0.0539], ["Ga", 0.8342, 0.0003, 0.0538], ["Ga", 0.666, 0.1663, 0.0542], ["Ga", 0.8337, 0.5008, 0.0539], ["Ga", 0.001, 0.8332, 0.0536], ["Ga", 0.0002, 0.3335, 0.0538], ["N", 0.0, 0.5, 0.0673], ["N", 0.1667, 0.8333, 0.0673], ["N", 0.0, 0.0, 0.0673], ["N", 0.1667, 0.3333, 0.0673], ["N", 0.3333, 0.6667, 0.0673], ["N", 0.3333, 0.1667, 0.0673], ["N", 0.5, 0.5, 0.0673], ["N", 0.6667, 0.8333, 0.0673], ["N", 0.5, 0.0, 0.0673], ["N", 0.6667, 0.3333, 0.0673], ["N", 0.8333, 0.6667, 0.0673], ["N", 0.8333, 0.1667, 0.0673], ["Ga", 0.0, 0.5, 0.1079], ["Ga", 0.1667, 0.8333, 0.1079], ["Ga", 0.0, 0.0, 0.1079], ["Ga", 0.1667, 0.3333, 0.1079], ["Ga", 0.3333, 0.6667, 0.1079], ["Ga", 0.3333, 0.1667, 0.1079], ["Ga", 0.5, 0.5, 0.1079], ["Ga", 0.6667, 0.8333, 0.1079], ["Ga", 0.5, 0.0, 0.1079], ["Ga", 0.6667, 0.3333, 0.1079], ["Ga", 0.8333, 0.6667, 0.1079], ["Ga", 0.8333, 0.1667, 0.1079], ["N", 0.1667, 0.6667, 0.1213], ["N", 0.3333, 1.0, 0.1213], ["N", 0.1667, 0.1667, 0.1213], ["N", 0.3333, 0.5, 0.1213], ["N", 0.5, 0.8333, 0.1213], ["N", 0.5, 0.3333, 0.1213], ["N", 0.6667, 0.6667, 0.1213], ["N", 0.8333, 1.0, 0.1213], ["N", 0.6667, 0.1667, 0.1213], ["N", 0.8333, 0.5, 0.1213], ["N", 0.0, 0.8333, 0.1213], ["N", 1.0, 0.3333, 0.1213], ["Ga", 0.1667, 0.6667, 0.1619], ["Ga", 0.3333, 1.0, 0.1619], ["Ga", 0.1667, 0.1667, 0.1619], ["Ga", 0.3333, 0.5, 0.1619], ["Ga", 0.5, 0.8333, 0.1619], ["Ga", 0.5, 0.3333, 0.1619], ["Ga", 0.6667, 0.6667, 0.1619], ["Ga", 0.8333, 1.0, 0.1619], ["Ga", 0.6667, 0.1667, 0.1619], ["Ga", 0.8333, 0.5, 0.1619], ["Ga", 0.0, 0.8333, 0.1619], ["Ga", 1.0, 0.3333, 0.1619], ["N", 0.0, 0.5, 0.1752], ["N", 0.1667, 0.8333, 0.1752], ["N", 0.0, 0.0, 0.1752], ["N", 0.1667, 0.3333, 0.1752], ["N", 0.3333, 0.6667, 0.1752], ["N", 0.3333, 0.1667, 0.1752], ["N", 0.5, 0.5, 0.1752], ["N", 0.6667, 0.8333, 0.1752], ["N", 0.5, 0.0, 0.1752], ["N", 0.6667, 0.3333, 0.1752], ["N", 0.8333, 0.6667, 0.1752], ["N", 0.8333, 0.1667, 0.1752], ["Ga", 0.0, 0.5, 0.2159], ["Ga", 0.1667, 0.8333, 0.2159], ["Ga", 0.0, 0.0, 0.2159], ["Ga", 0.1667, 0.3333, 0.2159], ["Ga", 0.3333, 0.6667, 0.2159], ["Ga", 0.3333, 0.1667, 0.2159], ["Ga", 0.5, 0.5, 0.2159], ["Ga", 0.6667, 0.8333, 0.2159], ["Ga", 0.5, 0.0, 0.2159], ["Ga", 0.6667, 0.3333, 0.2159], ["Ga", 0.8333, 0.6667, 0.2159], ["Ga", 0.8333, 0.1667, 0.2159], ["N", 0.1667, 0.6667, 0.2292], ["N", 0.3333, 1.0, 0.2292], ["N", 0.1667, 0.1667, 0.2292], ["N", 0.3333, 0.5, 0.2292], ["N", 0.5, 0.8333, 0.2292], ["N", 0.5, 0.3333, 0.2292], ["N", 0.6667, 0.6667, 0.2292], ["N", 0.8333, 1.0, 0.2292], ["N", 0.6667, 0.1667, 0.2292], ["N", 0.8333, 0.5, 0.2292], ["N", 0.0, 0.8333, 0.2292], ["N", 1.0, 0.3333, 0.2292], ["H", 0.3333, 1.0, 0.2504], ["H", 0.1667, 0.1667, 0.2504], ["H", 0.3333, 0.5, 0.2504], ["H", 0.5, 0.8333, 0.2504], ["H", 0.6667, 0.6667, 0.2504], ["H", 0.6667, 0.1667, 0.2504], ["H", 0.8333, 0.5, 0.2504], ["H", 0.0, 0.8333, 0.2504], ["H", 1.0, 0.3333, 0.2504], ["Ge", 0.8952, 0.6877, 0.9278], ["Ge", 0.3246, 0.542, 0.7884], ["O", 0.9688, 0.9715, 0.6232], ["O", 0.8228, 0.5248, 0.8475], ["O", 0.8739, 0.6786, 0.9631], ["O", 0.1856, 0.5554, 0.6653], ["O", 0.4637, 0.9732, 0.8771], ["O", 0.8323, 0.1112, 0.7182], ["O", 0.8739, 0.1646, 0.7977], ["O", 0.4058, 0.5826, 0.8207], ["Ge", 0.2036, 0.7865, 0.9274], ["Ge", 0.7362, 0.9994, 0.9397], ["O", 0.6612, 0.6675, 0.8503], ["Ge", 0.4389, 0.5905, 0.9422], ["O", 0.5658, 0.9667, 0.6968], ["O", 0.4333, 0.5334, 0.7632], ["Ge", 0.2616, 0.28, 0.9395], ["O", 0.3435, 0.6467, 0.9609], ["O", 0.0829, 0.8343, 0.7795], ["O", 0.1674, 0.3151, 0.9632], ["O", 0.5334, 0.1901, 0.7192], ["Ge", 0.3715, 0.0558, 0.8883], ["O", 0.4904, 0.2007, 0.9113], ["O", 0.5141, 0.194, 0.7862], ["O", 0.8375, 0.6839, 0.7104], ["O", 0.9397, 0.9804, 0.6823], ["O", 0.8925, 0.0652, 0.922], ["Ge", 0.9842, 0.6931, 0.6956], ["O", 0.5527, 0.546, 0.7082], ["O", 0.3624, 0.4341, 0.921], ["O", 0.5625, 0.9291, 0.7525], ["Ge", 0.5795, 0.1332, 0.6904], ["O", 0.3235, 0.8232, 0.6707], ["O", 0.4937, 0.7046, 0.6714], ["O", 0.8199, 0.4326, 0.7924], ["O", 0.6722, 0.838, 0.6204], ["O", 0.318, 0.9062, 0.7462], ["Ge", 0.804, 0.0034, 0.8166], ["O", 0.6917, 0.815, 0.7226], ["O", 0.3611, 0.2115, 0.9609], ["O", 0.6334, 0.4451, 0.7551], ["Ge", 0.9895, 0.6259, 0.6351], ["O", 0.3126, 0.7377, 0.9104], ["O", 0.563, 0.4194, 0.8731], ["O", 0.3483, 0.1863, 0.6211], ["O", 0.1648, 0.7856, 0.6221], ["Ge", 0.6551, 0.5045, 0.8435], ["O", 0.4725, 0.0986, 0.6617], ["O", 0.505, 0.5344, 0.6217], ["Ge", 0.4011, 0.1138, 0.8243], ["O", 0.3596, 0.3067, 0.7252], ["O", 0.4925, 0.7715, 0.8632], ["O", 0.6509, 0.3192, 0.6214], ["Ge", 0.8463, 0.9293, 0.6493], ["O", 0.9604, 0.4535, 0.9624], ["O", 0.1687, 0.1491, 0.9154], ["O", 0.0876, 0.8475, 0.6768], ["O", 0.1415, 0.3304, 0.6235], ["Ge", 0.1019, 0.0573, 0.824], ["Ge", 0.3328, 0.6786, 0.6835], ["Ge", 0.5543, 0.7277, 0.8344], ["O", 0.1579, 0.3963, 0.7906], ["O", 0.2077, 0.8124, 0.9626], ["Ge", 0.4817, 0.8313, 0.8965], ["O", 0.0324, 0.2799, 0.6803], ["O", 0.3233, 0.1113, 0.8592], ["O", 0.7414, 0.5679, 0.9116], ["Ge", 0.3684, 0.3119, 0.6885], ["O", 0.9765, 0.3857, 0.8354], ["O", 0.3435, 0.6782, 0.7195], ["Ge", 0.029, 0.2889, 0.815], ["O", 0.4633, 0.9786, 0.6179], ["O", 0.2498, 0.9536, 0.9134], ["O", 0.9999, 0.4918, 0.6192], ["O", 0.6869, 0.8617, 0.9622], ["O", 0.6585, 0.3173, 0.9608], ["O", 0.5804, 0.4492, 0.8112], ["O", 0.3373, 0.9327, 0.8144], ["Ge", 0.8557, 0.1695, 0.6827], ["Ge", 0.1351, 0.8506, 0.7455], ["O", 0.3143, 0.4228, 0.6746], ["O", 0.7545, 0.2501, 0.6807], ["Ge", 0.1618, 0.3883, 0.6572], ["Ge", 0.0991, 0.9973, 0.692], ["Ge", 0.6724, 0.9599, 0.7228], ["O", 0.0475, 0.004, 0.9639], ["O", 0.0753, 0.696, 0.7258], ["Ge", 0.8204, 0.3233, 0.9457], ["O", 0.8716, 0.6672, 0.6208], ["O", 0.938, 0.8496, 0.9127], ["Ge", 0.6413, 0.3728, 0.7869], ["O", 0.5744, 0.2004, 0.837], ["O", 0.789, 0.051, 0.6543], ["Zn", 0.5993, 0.5954, 0.8934], ["O", 0.7678, 0.034, 0.85], ["O", 0.2679, 0.1383, 0.8073], ["O", 0.9342, 0.9629, 0.8083], ["O", 0.7925, 0.1589, 0.9613], ["Ge", 0.5405, 0.6877, 0.6377], ["O", 0.0925, 0.2038, 0.8368], ["O", 0.3767, 0.7004, 0.6215], ["O", 0.3116, 0.6878, 0.777], ["Ge", 0.6997, 0.7029, 0.6984], ["Ge", 0.0122, 0.0099, 0.9291], ["Zn", 0.632, 0.0827, 0.8526], ["Ge", 0.4983, 0.2408, 0.641], ["Ge", 0.1534, 0.8289, 0.8126], ["O", 0.6122, 0.9765, 0.9154], ["Ge", 0.4919, 0.1752, 0.9472], ["O", 0.5332, 0.7015, 0.9135], ["O", 0.6431, 0.8488, 0.8078], ["O", 0.7915, 0.3076, 0.9111], ["Ge", 0.339, 0.8353, 0.6351], ["Zn", 0.684, 0.3814, 0.8964], ["O", 0.238, 0.1438, 0.6784], ["Ge", 0.9244, 0.5, 0.8225], ["O", 0.5173, 0.3543, 0.6688], ["O", 0.087, 0.6513, 0.8183], ["O", 0.0878, 0.8991, 0.8371], ["O", 0.1119, 0.9768, 0.7284], ["Ge", 0.3868, 0.7901, 0.748], ["O", 0.7277, 0.7469, 0.662], ["O", 0.487, 0.0316, 0.9616], ["O", 0.9498, 0.5722, 0.6696], ["Ge", 0.4966, 0.4574, 0.7401], ["O", 0.5319, 0.5393, 0.9637], ["O", 0.0338, 0.6629, 0.9172], ["Zn", 0.4772, 0.0988, 0.7524]]}, "definitions": "The barrier for holes is the channel's valence edge less the insulator's, and that for electrons is the insulator's conduction edge less the channel's. By our own rule, the glass's valence edge passes over one filled level for every 20 anions, which in oxides usually puts it 0.2 to 0.7 eV under the highest, and with nitrogen can put it further. Its conduction edge passes over up to as many empty levels that are spread over fewer than ten atoms.", "run_times": ["r²SCAN and HSE06 on the channel's crystal (4 atoms): 11 s on 16 vCPUs (Intel Xeon).", "melt, quench and vibrations of the glass with PET-MAD, 6 runs (116 atoms): 1,964 to 2,611 s each on 4 vCPUs (AMD EPYC).", "r²SCAN relaxation of the glass in the DFT code, 6 runs (116 atoms): 251 to 923 s each on 16 vCPUs (Intel Xeon).", "levels of the glass in the DFT code, once with HSE06 and twice with dielectric-dependent PBE0, 6 runs (116 atoms): 713 to 1,367 s each on 16 vCPUs (Intel Xeon).", "melt and quench of the insulator on the channel with PET-MAD, 10 runs (296 atoms): 605 to 1,710 s each on 16 vCPUs (AMD EPYC, Intel Xeon).", "r²SCAN relaxation of the stack in the DFT code, 10 runs (386 atoms): 270 to 1,514 s each on 16 vCPUs (Intel Xeon)."]}